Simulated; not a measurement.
{"formula": "Tb2S3", "space_group": "Pnma", "property": "point defect", "of": {"defect": "interstitial S"}, "method": {"name": "HSE06 supercell at one k-point, with the atoms held where r²SCAN left them after a search in PBEsol, and corrected for its size", "program": "VASP 6.6.1, with our DFT code for the band gap and the permittivities, and pydefect 0.10.1 for the correction"}, "notes": ["Charges from +2 to −2 were calculated, in a supercell of 60 atoms whose images lie 10.5 Å apart. There, at one mean-value k-point, away from Γ, VASP relaxed 19 defect structures with PBEsol, and then, with r²SCAN, the best at each charge that the defect held. A relaxation stops, often at its first step in the second functional, once it is predicted to gain under 4 meV more in the first or 8 meV in the second, and that gain is counted. One that runs out of steps may have up to 50 meV left. The size correction (after Kumagai and Oba) uses a static permittivity of 16.9 to 18.4 by axis.", "Only its likeliest places were calculated, so a lower one may have been missed. Only the nearest neighbours are listed, so longer bonds may be left out.", "The remaining notes are on the crystal's structure and ground state.", "Tb is calculated as trivalent, with its 4f electrons held in the core, so their moment and levels are left out. Its PAW file is pslibrary's, regenerated with an added f projector that was set by agreement with VASP."], "structure": {"cell": {"a": 10.676, "b": 3.886, "c": 10.503}, "sites": [["Tb", "4c", 0.01, 0.25, 0.1866], ["Tb", "4c", 0.1919, 0.25, 0.504], ["S", "4c", 0.1193, 0.25, 0.9444], ["S", "4c", 0.2724, 0.25, 0.1961], ["S", "4c", 0.454, 0.25, 0.8731]], "relaxed_in": "r²SCAN", "starting_structure": "a calculated one from the Materials Project"}, "values": {"host_band_gap_eV": 1.32, "stable_charges": [2, 0], "transition_levels": [{"charges": "+2/0", "above_valence_band_eV": 0.75, "below_conduction_band_eV": 0.58}]}, "ground_state": {"method": "r²SCAN", "program": "our DFT code", "energy_above_hull_meV_per_atom": 0, "magnetic_order_without_4f_moments": "none"}, "notes_on_the_results": {"notes": ["VASP then ran HSE06 on three of the defect's structures and on the perfect cell, with the atoms held. Those are the states that were stable in r²SCAN or might become so, and the hybrid hasn't tested any other charge. The valence-band top is the perfect cell's highest level, moved by r²SCAN's step from its k-point to the true top, and the gap of 1.3 eV is HSE06's by our DFT code. The 4f electrons of Tb are held in the core, so any band edge, level or trapping that they would bring is left out.", "As the Fermi level rises through the gap, the defect's charge goes from +2 to 0. (+2/0) lies 0.75 eV above the valence-band top and 0.58 eV below the conduction-band bottom. It takes more than one electron at once (negative U), and there the charge +1 lies 0.19 eV higher. No negative state was found to be stable in the gap.", "Counting from the valence-band top, the study from r²SCAN's energies, in the same gap, has (+2/0) at 0.69 eV.", "At a charge of 0, it has 2 S at 2.15 to 2.59 Å and 1 Tb at 2.56 Å. At a charge of +2, it has 2 S at 2.09 Å.", "The remaining notes are on the crystal's structure and ground state.", "At its size, the gap in r²SCAN is typically 20 to 40% too narrow, by our tests, and can be under half the real one."], "on_the_method": {"known_error": "This sort of defect wasn't checked systematically, but donors' levels deeper than 0.1 eV were 0.3 eV from measured ones on average, and anion vacancies' 0.5 eV."}}, "run_times": {"this_property": ["Our DFT code, r²SCAN single point (20 atoms, 24 k-points): 10 s on 4 vCPUs (AMD EPYC).", "Our DFT code, HSE06 single point (20 atoms, 32 k-points): 84 s on 32 vCPUs (AMD EPYC).", "Our DFT code, r²SCAN single point with band energies (20 atoms, 48 k-points, bands at 4 k-points): 20 s on 4 vCPUs (AMD EPYC).", "Our DFT code, r²SCAN DFPT Γ-point phonons, permittivity and Born charges with their ground state (20 atoms, 72 k-points, 432-point k-mesh for the field's response in a reduced basis): 13 min on 16 vCPUs (AMD EPYC).", "pydefect, finite-size charge corrections, 19 runs: 2 to 3 s each on 4 vCPUs, summing to 53 s.", "Its runs, timed or not, include those on the perfect crystal, and the semilocal search for the defect's structures."]}}